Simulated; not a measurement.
{"formula": "BaZnS2", "space_group": "Pnma", "property": "electric field gradients and quadrupole couplings", "method": {"name": "r²SCAN+rVV10", "program": "dft", "known_error": "In our tests on 74 crystals, 83 quadrupole couplings of various elements lay typically 10% from the measured ones, and within 25% four times in five, though small ones can be far off."}, "notes": ["The gradients are for atoms at rest. Vzz is the tensor's principal value of largest size. A coupling is the size of eQVzz/h, for the isotope's tabulated quadrupole moment Q (Stone, IAEA, INDC(NDS)-0833, 2021). A site's number counts its element's sites in the structure's order.", "The remaining notes are on the crystal's structure and ground state.", "The gap in r²SCAN+rVV10 is typically 20 to 30% too narrow, by our tests."], "caution": "Some of these results are doubtful; see the notes after them.", "values": {"sites": {"Ba": {"Vzz_1e21_V_per_m2": 2.29, "asymmetry": 0.41, "isotope": "137Ba", "quadrupole_coupling_size_MHz": 13.0, "highest_NQR_line_MHz": 6.7}, "Zn": {"Vzz_1e21_V_per_m2": 2.07, "asymmetry": 0.99, "isotope": "67Zn", "quadrupole_coupling_size_MHz": 6.1, "highest_NQR_line_MHz": 1.61}, "S1": {"Vzz_1e21_V_per_m2": 8.81, "asymmetry": 0.18, "isotope": "33S", "quadrupole_coupling_size_MHz": 14.8, "highest_NQR_line_MHz": 7.43}, "S2": {"Vzz_1e21_V_per_m2": 7.86, "asymmetry": 0.5, "isotope": "33S", "quadrupole_coupling_size_MHz": 13.2, "highest_NQR_line_MHz": 6.86}}}, "structure": {"cell": {"a": 7.008, "b": 4.023, "c": 13.862}, "sites": [["Ba", "4c", 0.2316, 0.25, 0.1272], ["Zn", "4c", 0.2569, 0.25, 0.8617], ["S", "4c", 0.0125, 0.25, 0.7454], ["S", "4c", 0.2553, 0.25, 0.4494]], "relaxed_in": "r²SCAN+rVV10", "starting_structure": "a calculated one from the Open Quantum Materials Database"}, "ground_state": {"method": "r²SCAN+rVV10", "program": "dft", "energy_above_hull_meV_per_atom": 27, "magnetic_order": "none"}, "notes_on_the_results": {"notes": ["Where the asymmetry is near 1, Vzz's sign and axis say little."]}, "run_times": {"this_property": ["r²SCAN+rVV10 single point with electric field gradients (16 atoms, 96 k-points): 26 s on 4 vCPUs (AMD EPYC)."]}}